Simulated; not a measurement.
{"formula": "AgScO2", "space_group": "R-3m", "property": "vacancy", "of": {"defect": "O vacancy", "charge": 0}, "method": {"name": "r²SCAN supercell, relaxed in a fixed cell", "program": "dft", "known_error": "In 25 pure metals the vacancy's energy was 0.3 eV from the measured one on average and up to 1.1 eV off, and O's in twelve oxides 0.8 eV and up to 1.9; no alloy or metallic compound was checked, and of magnetic compounds only two oxides, whose O vacancies were 0.3 and 0.9 eV too high."}, "notes": ["It is in a supercell of 72 atoms that repeats every 10.2 Å.", "In the compound the chemical potential of O is at most its element's, and wherever it is lower, the vacancy costs less by as much.", "Only the neutral defect was calculated, though in a crystal with a gap a charged one may cost less.", "The remaining notes are on the crystal's structure and ground state.", "r²SCAN puts Cu's and Ag's filled d levels too high, so such a compound's gap is typically 0.8 to 1.5 eV too narrow, and can close."], "values": {"formation_energy_with_its_atom_put_in_its_element_eV": 4.76, "the_same_with_no_atom_moved_eV": 5.53, "element_as": "O₂ molecules", "change_of_net_moment_muB": 0.0}, "structure": {"cell": {"a": 3.204, "c": 18.604}, "sites": [["Ag", "3a", 0, 0, 0], ["Sc", "3b", 0, 0, 0.5], ["O", "6c", 0, 0, 0.1116]], "relaxed_in": "r²SCAN", "starting_structure": "a calculated one from the Materials Project"}, "ground_state": {"method": "r²SCAN", "program": "dft", "energy_above_hull_meV_per_atom": 0, "magnetic_order": "none"}, "notes_on_the_results": {"notes": ["Relaxing moves the nearest atoms: 1 Ag by 0.46 Å inwards; 3 Sc by 0.08 Å outwards.", "The crystal's gap in r²SCAN is 2.52 eV, and the vacancy leaves 2.0 electrons in it, about 1.0 eV above the valence band.", "A learned potential (PET-OMat) gave DFT its first guess, and found no other low minimum by pushing the atoms around this vacancy. From the undistorted crystal, DFT reached the same energy."]}, "run_times": {"this_property": ["The learned potential PET-OMat, relaxations of a supercell with a vacancy (71 atoms, 1 defect position): 42 s on 16 vCPUs (AMD EPYC).", "r²SCAN relaxation in a fixed cell, 3 runs (8 k-points): from 31 s (72 atoms, 5 steps) to 61 s (71 atoms, 8 steps) on 16 vCPUs (AMD EPYC), summing to 2.1 min.", "r²SCAN single point, 6 runs (71 atoms): from 27 s (8 k-points) to 67 s (3×3×3 k-mesh) on 16 vCPUs (AMD EPYC), summing to 4.6 min.", "r²SCAN single point, 2 runs (4 atoms): 3 s (144 k-points) and 21 s (486 k-points) on 4 vCPUs.", "Together these used 2.0 vCPU-hours.", "Its runs, timed or not, include those on the perfect crystal, but not any shared ones behind its element's energy."]}}